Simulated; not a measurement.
{"formula": "Rb7SmFe6O2(PO4)8", "space_group": "P-1", "property": "magnetic ground state among collinear orders", "method": {"name": "r²SCAN+U (U = 2.5 eV on Fe)", "program": "our DFT code", "known_error": "On oxides and halides with a U in our tests, it told rightly whether a magnet has a net moment or is an antiferromagnet in 158 of 184, missed measured ordered moments by 0.3 μB on average, and gave an order to 10 of 11 that really have none. Its competing phases and elements may have used any of our builds. Put on one zero, their energies agreed within 0.13 meV per atom in nine of ten, but about one magnetic run in fifty ended in another state."}, "notes": ["The moments are spins alone, and a site's is that within a sphere whose radius is about 0.4 of its atom's shortest bond.", "A label such as Fe1 counts that element's sites, in the structure's order.", "Sm is calculated as trivalent, with its 4f electrons held in the core, so their moment and levels are left out. Its PAW file is pslibrary's, regenerated with an added f projector that was set by agreement with VASP.", "Sm's empty 4f level may really lie below the conduction band, and narrow the gap.", "In our tests on oxides, the gap in r²SCAN with a U missed measured ones by 0.5 eV on average, and was about as often too wide as too narrow."], "caution": "Some of these results are doubtful; see the notes after them.", "values": {"magnetic_order_without_4f_moments": "antiferromagnetic", "kind_of_order_is_decided_in_this_method": true, "net_moment_without_4f_moments_μB_per_formula_unit": 0.0, "site_moments_without_4f_moments_μB": {"Fe1": [3.88, -3.88], "Fe2": [3.93, -3.93], "Fe3": [3.99, -3.99], "O2": [0.07, -0.07], "O3": [0.06, -0.06], "O4": [0.09, -0.09], "O7": [0.05, -0.05], "O8": [0.05, -0.05], "O9": [0.1, -0.1], "O10": [0.09, -0.09], "O11": [0.05, -0.05], "O12": [0.08, -0.08], "O13": [0.06, -0.06], "O14": [0.09, -0.09], "O15": [0.07, -0.07], "O16": [0.07, -0.07], "O17": [0.08, -0.08]}, "list_of_orders": [{"order": "spins opposed in none of the Fe3–Fe3 pairs at 2.89 Å, all of the Fe1–Fe3 pairs at 3.51 Å, none of the Fe1–Fe2 pairs at 4.44 Å, all of the Fe2–Fe3 pairs at 5.71 Å and all of the Fe1–Fe2 pairs at 6.12 Å", "energy_meV_per_magnetic_atom": -62}, {"order": "the ground state's order (spins opposed in none of the Fe3–Fe3 pairs at 2.89 Å, all of the Fe1–Fe3 pairs at 3.51 Å, none of the Fe1–Fe2 pairs at 4.44 Å, all of the Fe2–Fe3 pairs at 5.71 Å and none of the Fe1–Fe2 pairs at 6.12 Å)", "energy_meV_per_magnetic_atom": -62}, {"order": "spins opposed in none of the Fe3–Fe3 pairs at 2.89 Å, all of the Fe1–Fe3 pairs at 3.51 Å, all of the Fe1–Fe2 pairs at 4.44 Å, all of the Fe2–Fe3 pairs at 5.71 Å and all of the Fe1–Fe2 pairs at 6.12 Å", "energy_meV_per_magnetic_atom": -62}, {"order": "spins opposed in all of the Fe3–Fe3 pairs at 2.89 Å, none of the Fe1–Fe3 pairs at 3.51 Å, all of the Fe1–Fe2 pairs at 4.44 Å, none of the Fe2–Fe3 pairs at 5.71 Å and none of the Fe1–Fe2 pairs at 6.12 Å", "energy_meV_per_magnetic_atom": -36}, {"order": "parallel spins", "energy_meV_per_magnetic_atom": 0}]}, "structure": {"cell": {"a": 9.33, "b": 9.92, "c": 10.042, "alpha": 92.06, "beta": 93.95, "gamma": 116.07}, "sites": [["Rb", "1a", 0, 0, 0], ["Rb", "2i", 0.1253, 0.9751, 0.3745], ["Rb", "2i", 0.1819, 0.4398, 0.9082], ["Rb", "2i", 0.4263, 0.7915, 0.6588], ["Sm", "1g", 0, 0.5, 0.5], ["Fe", "2i", 0.335, 0.0931, 0.7554], ["Fe", "2i", 0.3419, 0.4223, 0.2772], ["Fe", "2i", 0.3455, 0.894, 0.0338], ["P", "2i", 0.0586, 0.7568, 0.7843], ["P", "2i", 0.2899, 0.3305, 0.5701], ["P", "2i", 0.3053, 0.7346, 0.3072], ["P", "2i", 0.4111, 0.2327, 0.0386], ["O", "2i", 0.0793, 0.6282, 0.7128], ["O", "2i", 0.1169, 0.2713, 0.2161], ["O", "2i", 0.1266, 0.7825, 0.9326], ["O", "2i", 0.1462, 0.9028, 0.7106], ["O", "2i", 0.1647, 0.3913, 0.5556], ["O", "2i", 0.2079, 0.714, 0.428], ["O", "2i", 0.216, 0.1749, 0.6282], ["O", "2i", 0.2432, 0.8063, 0.1991], ["O", "2i", 0.2845, 0.5809, 0.2491], ["O", "2i", 0.318, 0.2195, 0.9004], ["O", "2i", 0.3217, 0.0865, 0.1082], ["O", "2i", 0.3367, 0.3048, 0.429], ["O", "2i", 0.4128, 0.7331, 0.9726], ["O", "2i", 0.4131, 0.368, 0.1195], ["O", "2i", 0.4342, 0.441, 0.6615], ["O", "2i", 0.4317, 0.0069, 0.8766], ["O", "2i", 0.484, 0.8388, 0.3551]], "relaxed_in": "r²SCAN+U (U = 2.5 eV on Fe)", "starting_structure": "a calculated one from the Materials Project"}, "ground_state": {"method": "r²SCAN+U", "program": "our DFT code", "energy_above_hull_meV_per_atom": 0}, "notes_on_the_results": {"notes": ["By their coarse meshes of k-points, the list's energies can be several meV off.", "Spins are parallel out to 2.87 Å, and opposed in all of the Fe1–Fe3 pairs at 3.49 Å and in none of the Fe1–Fe2 pairs at 4.45 Å.", "This is the lowest state found from 48 collinear starts. The list's distances and energies, per Fe, are from rougher runs with fewer k-points, on the structure relaxed from parallel spins. With the two compared states relaxed and with the full k-points, this state lies 66 meV per Fe below parallel spins. The list leaves out further states, from −62 up."]}}